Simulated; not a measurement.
{"material": "rutile TiO₂ with 4 Ga for Ti and 4 Sb for Ti in 8 formula units, in the lowest arrangement found, stress-free", "wanted": "its energy against competing phases", "series": ["rutile TiO₂ with 4 Ga for Ti in 8 formula units, made neutral, in the lowest arrangement found, stress-free: what makes it neutral changes", "rutile TiO₂ with 4 M for Ti and 4 Sb for Ti in 8 formula units, in the lowest arrangement found, stress-free: M changes", "rutile TiO₂ with 4 Ga for Ti and 4 M for Ti in 8 formula units, in the lowest arrangement found, stress-free: M changes", "rutile TiO₂ with n times 1 Ga for Ti and 1 Sb for Ti, in the lowest arrangement found, stress-free: the share changes"], "method": "Plane-wave PAW DFT in VASP 6.6.1 (a patched build, r10), at 0 K and without spin, in a neutral periodic cell, Ga₄Sb₄O₁₆. It has a cutoff of 600 eV, mostly the GW potentials, a correction for Pulay stress, and 16 k-points, moved a quarter of a step off Γ. The learned potential PET-MAD relaxed all 7 distinct arrangements of the added and missing atoms. It then searched for distortions from 188 shaken starts, and PBEsol relaxed its lowest 2 minima and went on from the lowest. The arrangements had two searches, of which the second and longer favoured symmetric ones, and replaced the first only if PBEsol put it 3 meV per formula unit lower. As the cell repeats, its added Ga and Sb atoms form an endless network of sites under 4.7 Å apart. Each functional relaxed the atoms and the lattice itself, and went on downhill wherever a vibration at Γ was unstable, alone or with a strain, whose stiffness was taken from the learned potential. So only distortions with this cell's period were tried. Each other phase has its own search and relaxations, in a cell and on a k-mesh of its own. The α-PbO₂-type cell had no test of its vibrations in DFT. HSE06's energies are for the r²SCAN+rVV10 structures, as PBEsol's on a fine k-mesh plus the hybrid's change from it on a coarse one.", "definitions": "A formula unit is that of the undoped host, TiO₂, with its share of any added or missing atoms. Energies have no zero-point or thermal part, and no surfaces. A cell's framework is the bonds of the cations on Ti's sites, up to 1.3 times each one's mean length. The cell counts as its phase while it keeps most of the ideal framework's bonds, gains few others, and keeps roughly its shape, so it may be tilted, distorted, or rebuilt around a dopant. Coordinations are Hoppe's effective ones.", "known_errors": ["Against measurements, where the first method is judged by marks that were set beforehand.", "The enthalpy from undoped rutile to anatase, brookite and α-PbO₂-type TiO₂, in r²SCAN+rVV10, PBEsol, the LDA and HSE06: 3 changes are off by 169%, 287%, 240% and 305% of their mean size (mark 50%); the sign is right in 0, 0, 0 and 0 of 3 (mark 100%). That misses.", "Every method here puts undoped anatase, brookite and α-PbO₂-type TiO₂ below rutile, though all three are measured to lie above it.", "In four cases, finer k-meshes moved these energies by up to 1.5 meV per formula unit (6% of that difference), and HSE06's by up to 4 meV (1% of that one).", "A doped cell is one arrangement, and not an average over them. So the arrangement, and the cell's shape, can decide the sign of a change, and of a trend with the share.", "The learned potential slightly favours polar forms. Of the first 135 cells that were searched again from another seed, two ended lower, by 1 and 4 meV per formula unit. "], "the anatase phase's energy over the rutile one's, in meV per formula unit": {"r²SCAN+rVV10": 273.4, "PBEsol": 191.1, "LDA": 242.1, "HSE06": 173.6, "methods_agree_on_the_sign": "yes"}, "the α-PbO₂-type phase's energy over the rutile one's, in meV per formula unit": {"r²SCAN+rVV10": 39.5, "PBEsol": 38.9, "LDA": 30.9, "HSE06": 55.8, "methods_agree_on_the_sign": "yes"}, "changes": {"from": "rutile TiO₂, stress-free", "the anatase phase's energy over the rutile one's, in meV per formula unit": {"r²SCAN+rVV10": 277.7, "PBEsol": 253.9, "LDA": 276.7, "HSE06": 264.9, "methods_agree_on_the_sign": "yes"}, "the α-PbO₂-type phase's energy over the rutile one's, in meV per formula unit": {"r²SCAN+rVV10": 66.1, "PBEsol": 61.3, "LDA": 59.4, "HSE06": 62.0, "methods_agree_on_the_sign": "yes"}}, "each_phase_in_r²SCAN+rVV10": {"rutile": {"space_group": "P-42_1m", "a_b_c_A": [4.597, 4.597, 3.05], "volume_per_formula_unit_A3": 32.23, "mean_bond_A_and_coordination": {"Ga": [1.983, 6.0], "Sb": [1.981, 6.0]}, "framework's_bonds": {"ideal": 48, "lost": 0, "new": 0}, "largest_shift_from_an_ideal_site_A": 0.05, "HSE06_gap_eV": 3.05}, "anatase": {"space_group": "P2/c", "a_b_c_A": [3.881, 3.881, 9.567], "volume_per_formula_unit_A3": 36.02, "mean_bond_A_and_coordination": {"Ga": [1.973, 5.9], "Sb": [1.984, 6.0]}, "framework's_bonds": {"ideal": 48, "lost": 0, "new": 0}, "largest_shift_from_an_ideal_site_A": 0.08, "HSE06_gap_eV": 3.73}, "α-PbO₂-type": {"space_group": "P2/c", "a_b_c_A": [4.537, 5.551, 5.021], "volume_per_formula_unit_A3": 31.61, "mean_bond_A_and_coordination": {"Ga": [1.979, 6.0], "Sb": [1.988, 5.9]}, "framework's_bonds": {"ideal": 48, "lost": 0, "new": 0}, "largest_shift_from_an_ideal_site_A": 0.09, "HSE06_gap_eV": 3.34}}, "run_times": ["a search with the learned potential PET-MAD, 3 runs (24 atoms): 71 to 114 s each on 16 vCPUs (AMD EPYC).", "a search with the learned potential PET-MAD, 3 runs (24 atoms): 75 to 135 s each on 32 vCPUs (AMD EPYC, Intel Xeon).", "PBEsol relaxation in VASP, 13 runs (24 atoms): 31 to 361 s each on 16 vCPUs (AMD EPYC, Intel Xeon).", "PBEsol forces on displaced atoms in VASP, 3 runs (24 atoms): 634 to 967 s each on 16 vCPUs (AMD EPYC).", "r²SCAN+rVV10 relaxation in VASP, 4 runs (24 atoms): 408 to 2,150 s each on 16 vCPUs (AMD EPYC).", "PBEsol permittivity and Born charges by perturbation theory in VASP, 3 runs (24 atoms): 1,017 to 1,416 s each on 16 vCPUs (AMD EPYC).", "r²SCAN+rVV10 forces on displaced atoms in VASP, 5 runs (24 atoms): 986 to 1,304 s each on 16 vCPUs (AMD EPYC, Intel Xeon).", "r²SCAN+rVV10 forces on a crystal that slides across the grid in VASP, 3 runs (24 atoms): 225 to 757 s each on 16 vCPUs (AMD EPYC, Intel Xeon).", "r²SCAN+rVV10 relaxation under constant forces in VASP (24 atoms): 1,309 s on 16 vCPUs (AMD EPYC).", "r²SCAN+rVV10 levels on a fine mesh in VASP (24 atoms): 504 s on 16 vCPUs (AMD EPYC).", "PBEsol relaxation under constant forces in VASP (24 atoms): 164 s on 16 vCPUs (AMD EPYC).", "PBEsol levels on a fine mesh in VASP, 4 runs (24 atoms): 158 to 260 s each on 16 vCPUs (AMD EPYC, Intel Xeon).", "LDA relaxation in VASP, 3 runs (24 atoms): 58 to 322 s each on 16 vCPUs (AMD EPYC, Intel Xeon).", "LDA forces on displaced atoms in VASP, 2 runs (24 atoms): 375 to 454 s each on 16 vCPUs (AMD EPYC).", "LDA permittivity and Born charges by perturbation theory in VASP (24 atoms): 990 s on 16 vCPUs (AMD EPYC).", "LDA relaxation under constant forces in VASP (24 atoms): 119 s on 16 vCPUs (Intel Xeon).", "LDA levels on a fine mesh in VASP (24 atoms): 207 s on 16 vCPUs (AMD EPYC).", "HSE06 single point in VASP, 3 runs (24 atoms): 617 to 819 s each on 32 vCPUs (AMD EPYC, Intel Xeon).", "dielectric-dependent hybrid single point in VASP (24 atoms): 479 s on 32 vCPUs (AMD EPYC)."]}